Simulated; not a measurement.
{"formula": "AgAl4Se7", "space_group": "Pmn2_1", "property": "effective masses", "method": {"name": "r²SCAN+rVV10 without spin–orbit coupling or phonons, as the bare bands' conductivity masses, averaged over each edge's carriers at 300 K", "program": "The DFT code and BoltzTraP2 26.3.1", "known_error": "Our tests don't cover masses that fail their checks, or that are from a gap under 0.1 eV."}, "notes": ["The remaining notes are on the crystal's structure and ground state.", "r²SCAN+rVV10 can choose the wrong magnetic order, or give one to a crystal that really has none."], "caution": "Some of these results are doubtful; see the notes after them.", "values": {"electron_mass_mₑ": null, "hole_mass_mₑ": null}, "structure": {"cell": {"a": 14.908, "b": 6.892, "c": 6.449}, "sites": [["Ag", "2a", 0, 0.1673, 0], ["Al", "4b", 0.1274, 0.6727, 0.0737], ["Al", "4b", 0.2406, 0.8264, 0.5575], ["Se", "2a", 0, 0.8084, 0.9082], ["Se", "4b", 0.1102, 0.663, 0.4387], ["Se", "4b", 0.1414, 0.3606, 0.9141], ["Se", "4b", 0.2414, 0.1582, 0.4339]], "relaxed_in": "r²SCAN+rVV10", "starting_structure": "a calculated one from the Alexandria database"}, "ground_state": {"method": "r²SCAN+rVV10", "program": "dft", "energy_above_hull_meV_per_atom": 120, "magnetic_order": "ferromagnetic", "kind_of_order_is_decided_in_this_method": false}, "notes_on_the_results": {"notes": ["Carrier masses, by BoltzTraP2 on the DFT code's bands in r²SCAN+rVV10 without spin–orbit coupling, whose gap is 0.07 eV. They are averaged over the carriers in all of a band edge's valleys at 300 K, with one relaxation time. Below, k is in the reciprocal axes of the conventional cell. The figures in these notes are only a guide, and aren't given as values.", "Electrons, whose edge lies at a point near k = (0.5, 0.13, 0.47): 0.15 mₑ along a, 8.26 along b and 11.8 along c, with a harmonic mean of 0.45. Their density-of-states mass, that of one band with both spins which would hold as many carriers as all their valleys do, is 2.50 mₑ. At the edge's own wavevector, the next band of its spin lies 0.01 eV higher. Among the states within 0.1 eV of the edge, that vertical distance falls to zero. The other spin's edge lies about 2.78 eV higher.", "Holes, whose edge lies at a point near k = (0, 0.13, 0.07): 0.36 mₑ along a, 4.84 along c and 8.37 along b, with a harmonic mean of 0.96. Their density-of-states mass, that of one band with both spins which would hold as many carriers as all their valleys do, is 3.59 mₑ. At the edge's own wavevector, the next band of its spin lies 0.07 eV lower. Among the states within 0.1 eV of the edge, that vertical distance falls to zero. The other spin's edge lies about 0.02 eV lower.", "With a gap under 0.1 eV the masses are unsure, since a slight error in the levels could close it, or change a light mass greatly.", "The remaining notes are on the crystal's structure and ground state.", "The magnetic order is undecided, since the lowest states are too close to rank with confidence. DFT often gives a metal weak moments that the real one lacks, so this one's may not be real.", "In r²SCAN+rVV10, a gap as narrow as this crystal's is often half the real one, or less."]}, "run_times": {"this_property": ["r²SCAN+rVV10 single point with band energies, 7 runs (24 atoms, 144 k-points, spin-polarised): from 46 s (bands at 2 k-points) to 9.1 min (bands at 252 k-points) on 16 vCPUs, summing to 28 min.", "BoltzTraP2, band interpolation and Boltzmann transport (24 atoms, 11 bands, 628 irreducible k-points): 15 s on 4 vCPUs (AMD EPYC).", "Together these used 7.4 vCPU-hours."]}}